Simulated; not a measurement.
{"material": "P-3m1 PtSe₂(0001) on I4/mcm Ta₂Ni(110)", "family": "joints between two conductors", "design": {"substrate": "Ta2Ni", "film": "PtSe2", "fit": 1}, "method": "One abrupt interface between two stoichiometric slabs in vacuum, at 0 K, with the film strained to the substrate. Each crystal was relaxed beforehand in r²SCAN+rVV10 in VASP. The learned potential PET-MAD ranked its faces and endings, and with D3 chose the arrangement, and but for a ferromagnet set the film's thinning and inner displacements and each slab's far face, which DFT holds as they are. r²SCAN+rVV10 in our DFT code (PAW, 480 eV, dipole correction) relaxed up to 6 Å on each side of the interface, and the same atoms of each slab alone, for up to three pairs of endings. The values are those of the pair with the highest work of separation less what its two cuts cost in the potential.", "check_against_measurements": {"summary": "The works were compared with published values for 30 pairs. The 6 pairs of solid elements, whose values rest on estimated surface energies, were 0.27 J/m² off (root mean square), but the 24 of a metal on a carbide, nitride or boride, mostly measured as liquid drops and then raised by 28% (the median by which the solid metals' calculated surface energies exceed their liquids' measured surface tensions), were 1.3 J/m² too high on average, and their differences hardly beat predicting none (1.15 against 1.26 J/m²). The work functions of 41 faces, nearly all of elements, were 0.31 eV off, and 0.11 eV too low on average. Works between other compounds, and the distance, are unchecked. About a fifth of the library was added after this comparison: most of its magnets, ordered alloys and semimetals, every crystal of over 24 atoms, and those with Pr, Nd or a noble gas.", "properties": {"work of separation": {"bar": "missed, with an error in a change of 1.18 J/m², against a bar of 0.45 and 1.44 for predicting no change", "least_change_taken_as_resolved": "1.45 J/m²"}, "contact potential": {"bar": "missed, with an error in a change of 0.41 eV, against a bar of 0.30 and 0.82 for predicting no change", "least_change_taken_as_resolved": "0.45 eV"}}}, "known_limit": "Where a line on other endings gives only their values, their warnings weren't printed. Such an ending may have a field, charge in its bands, next to no gap or rearranged atoms, as about half of those in a test of junctions did.", "warnings": ["Nothing tests whether the two crystals would react, or whether this interface could be grown. Other faces, endings or oxygen contents can give very different values."], "substrate": {"formula": "Ta2Ni", "space_group": "I4/mcm", "lattice_lengths_A": [6.167, 6.167, 4.831], "face": "(110)", "cells_in_the_ending": 1, "outer_planes_before_relaxing": "Ta₂, Ta at 1.4 Å, Ni₂ at 2.2 Å, Ta at 3.0 Å", "bare_work_function_eV": 3.96}, "film": {"formula": "PtSe2", "space_group": "P-3m1", "lattice_lengths_A": [3.73, 3.73, 5.346], "face": "(0001)", "cells_in_the_ending": 1, "outer_planes_before_relaxing": "Se, Pt at 1.3 Å, Se at 2.6 Å", "bare_work_function_eV": 4.94}, "fit": "7 cells of PtSe₂(0001) on 4 of Ta₂Ni(110), with [1-540] along [001], in 84.3 Å² and 135 atoms; the film is strained by +2.0% and −2.1% in the plane and +0.3% along its normal", "values": {"work_of_separation_J_per_m2": 2.53, "shortest_distance_across_A": 2.53, "contact_potential_eV": 0.97}, "standard_errors": {}, "definitions": {"work_of_separation_J_per_m2": "The energy to part the interface into two relaxed slabs, with the film still strained.", "shortest_distance_across_A": "The shortest distance between an atom of the substrate and one of the film.", "contact_potential_eV": "The film's work function less the substrate's, on the bare faces that join."}, "search": ["the learned potential PET-MAD, with D3's dispersion, relaxed 30 placings of 3 pairs of endings, and has a work of separation of 2.77 J/m² for this one", "Ta₂Ni ends, before relaxing and in one cell of its face, in Ta₂, Ta at 1.4 Å, Ni₂ at 2.2 Å, Ta at 3.0 Å", "PtSe₂ ends, before relaxing and in one cell of its face, in Se, Pt at 1.3 Å, Se at 2.6 Å"], "other_endings": ["in the same DFT with Ta₂Ni ending in Ta, Ni₂ at 0.8 Å, Ta at 1.6 Å, Ta₂ at 3.0 Å, which ranks 0.51 J/m² behind: contact potential +0.92 eV and work of separation 2.01 J/m²", "in the same DFT with Ta₂Ni ending in Ni₂, Ta at 0.8 Å, Ta₂ at 2.2 Å, which ranks 0.73 J/m² behind: contact potential +0.58 eV and work of separation 1.98 J/m²"], "bonding": "shortest distance across 2.53 Å (Se–Ta, the film's atom first); contacts within 1.17 times their covalent radii and 0.7 Å of both atoms' shortest: Se–Ta 21.4 per nm² at 2.53–2.98 Å, Pt–Ta 1.2 per nm² at 2.95 Å", "structure": {"cell_A": [[9.663, 0.0, 0.0], [4.831, 8.721, 0.0], [0.0, 0.0, 40.32]], "symbols": "Ta Ni Ni Ta Ta Ta Ta Ni Ni Ta Ta Ta Ta Ni Ni Ta Ta Ta Ta Ni Ni Ta Ta Ta Ta Ni Ni Ta Ta Ta Ta Ni Ni Ta Ta Ta Ta Ni Ni Ta Ta Ta Ta Ni Ni Ta Ta Ta Ta Ni Ni Ta Ta Ta Ta Ni Ni Ta Ta Ta Ta Ni Ni Ta Ta Ta Ta Ni Ni Ta Ta Ta Se Pt Se Se Pt Se Se Pt Se Se Pt Se Se Pt Se Se Pt Se Se Pt Se Se Pt Se Se Pt Se Se Pt Se Se Pt Se Se Pt Se Se Pt Se Se Pt Se Se Pt Se Se Pt Se Se Pt Se Se Pt Se Se Pt Se Se Pt Se Se Pt Se", "substrate_atoms": 72, "positions_from_the_learned_potential_A": [[2.41, 2.18, 7.0], [6.04, 4.36, 7.46], [3.62, 4.36, 7.46], [4.83, 2.18, 8.33], [2.41, 3.57, 9.67], [2.41, 0.8, 9.67], [4.83, 2.18, 11.04], [3.62, 4.36, 11.81], [6.04, 4.36, 11.81], [2.42, 2.18, 12.61], [4.84, 3.54, 13.96], [4.83, 0.78, 14.0], [2.43, 2.13, 15.39], [6.05, 4.38, 16.04], [3.62, 4.32, 16.05], [4.89, 2.19, 17.04], [2.48, 3.44, 18.15], [2.27, 0.74, 18.25], [4.83, 6.54, 7.0], [3.62, 0.0, 7.46], [1.21, 0.0, 7.46], [7.25, 6.54, 8.33], [4.83, 7.93, 9.67], [4.83, 5.16, 9.67], [7.25, 6.54, 11.04], [6.04, 8.72, 11.81], [8.45, 8.72, 11.81], [4.83, 6.54, 12.61], [7.25, 7.93, 13.99], [7.26, 5.18, 13.96], [4.81, 6.56, 15.36], [8.45, 8.71, 16.2], [6.01, 8.7, 16.14], [7.22, 6.58, 17.14], [4.69, 7.88, 18.2], [4.82, 5.16, 18.07], [7.24, 2.18, 7.0], [10.87, 4.36, 7.46], [8.45, 4.36, 7.46], [9.66, 2.18, 8.33], [7.24, 3.57, 9.67], [7.24, 0.8, 9.67], [9.66, 2.18, 11.04], [8.45, 4.36, 11.81], [10.87, 4.36, 11.81], [7.25, 2.18, 12.61], [9.66, 3.55, 13.97], [9.65, 0.79, 13.98], [7.26, 2.18, 15.37], [10.88, 4.33, 16.11], [8.48, 4.4, 16.11], [9.65, 2.18, 17.01], [7.27, 3.67, 18.11], [7.29, 0.91, 18.27], [9.66, 6.54, 7.0], [8.45, 0.0, 7.46], [6.04, 0.0, 7.46], [12.08, 6.54, 8.33], [9.66, 7.93, 9.67], [9.66, 5.16, 9.67], [12.08, 6.54, 11.04], [10.87, 8.72, 11.81], [13.29, 8.72, 11.81], [9.66, 6.54, 12.61], [12.06, 7.92, 13.99], [12.07, 5.17, 13.97], [9.64, 6.57, 15.43], [8.43, 0.0, 16.14], [6.05, 0.01, 16.17], [12.04, 6.46, 16.99], [9.72, 7.98, 18.29], [9.73, 5.07, 18.25], [13.53, 7.54, 33.32], [5.96, 7.11, 32.01], [4.61, 5.43, 30.72], [13.64, 7.47, 28.02], [6.07, 7.04, 26.71], [4.71, 5.37, 25.41], [13.58, 7.46, 22.96], [6.18, 6.96, 21.81], [4.84, 5.24, 20.57], [3.18, 3.8, 33.32], [5.27, 3.37, 32.01], [3.92, 1.69, 30.72], [3.29, 3.73, 28.02], [5.38, 3.3, 26.71], [4.02, 1.63, 25.41], [3.35, 3.55, 23.05], [5.42, 3.15, 21.79], [4.3, 1.58, 19.66], [10.08, 6.29, 33.32], [12.18, 5.86, 32.01], [10.82, 4.18, 30.72], [10.19, 6.22, 28.02], [12.28, 5.8, 26.71], [10.92, 4.12, 25.41], [10.15, 6.32, 22.65], [12.34, 5.75, 21.7], [11.08, 4.05, 20.4], [9.39, 2.55, 33.32], [1.82, 2.12, 32.01], [0.47, 0.45, 30.72], [9.5, 2.49, 28.02], [1.93, 2.06, 26.71], [0.57, 0.38, 25.41], [9.53, 2.49, 23.19], [1.95, 1.97, 21.8], [0.72, 0.22, 20.41], [6.63, 5.05, 33.32], [8.73, 4.62, 32.01], [7.37, 2.94, 30.72], [6.74, 4.98, 28.02], [8.83, 4.55, 26.71], [7.47, 2.88, 25.41], [6.93, 4.94, 23.02], [8.9, 4.45, 21.61], [7.45, 2.74, 20.43], [5.94, 1.31, 33.32], [8.04, 0.88, 32.01], [11.51, 7.92, 30.72], [6.05, 1.24, 28.02], [8.14, 0.81, 26.71], [11.61, 7.86, 25.41], [6.0, 0.93, 22.7], [8.17, 0.69, 21.58], [11.99, 7.33, 19.51], [2.49, 0.06, 33.32], [9.42, 8.35, 32.01], [8.06, 6.68, 30.72], [7.43, 8.72, 28.02], [9.52, 8.29, 26.71], [8.16, 6.61, 25.41], [7.51, 8.67, 22.99], [9.41, 8.25, 21.21], [8.11, 6.52, 19.78]], "relaxed_positions_A": [[2.41, 2.18, 7.0], [6.04, 4.36, 7.46], [3.62, 4.36, 7.46], [4.83, 2.18, 8.33], [2.41, 3.57, 9.67], [2.41, 0.8, 9.67], [4.83, 2.18, 11.04], [3.62, 4.36, 11.81], [6.04, 4.36, 11.81], [2.42, 2.18, 12.61], [4.84, 3.56, 13.96], [4.83, 0.79, 14.02], [2.42, 2.14, 15.41], [6.06, 4.39, 16.08], [3.62, 4.33, 16.07], [4.9, 2.22, 17.05], [2.5, 3.43, 18.19], [2.27, 0.74, 18.25], [4.83, 6.54, 7.0], [3.62, 0.0, 7.46], [1.21, 0.0, 7.46], [7.25, 6.54, 8.33], [4.83, 7.93, 9.67], [4.83, 5.16, 9.67], [7.25, 6.54, 11.04], [6.04, 8.72, 11.81], [8.45, 8.72, 11.81], [4.83, 6.54, 12.61], [7.26, 7.94, 14.0], [7.26, 5.18, 13.97], [4.82, 6.56, 15.36], [8.45, 8.72, 16.23], [6.0, 8.71, 16.14], [7.21, 6.58, 17.15], [4.71, 7.87, 18.22], [4.81, 5.19, 18.11], [7.24, 2.18, 7.0], [10.87, 4.36, 7.46], [8.45, 4.36, 7.46], [9.66, 2.18, 8.33], [7.24, 3.57, 9.67], [7.24, 0.8, 9.67], [9.66, 2.18, 11.04], [8.45, 4.36, 11.81], [10.87, 4.36, 11.81], [7.25, 2.18, 12.61], [9.67, 3.56, 13.99], [9.64, 0.8, 13.98], [7.27, 2.19, 15.4], [10.88, 4.33, 16.15], [8.48, 4.4, 16.16], [9.65, 2.19, 17.12], [7.28, 3.7, 18.2], [7.28, 0.94, 18.3], [9.66, 6.54, 7.0], [8.45, 0.0, 7.46], [6.04, 0.0, 7.46], [12.08, 6.54, 8.33], [9.66, 7.93, 9.67], [9.66, 5.16, 9.67], [12.08, 6.54, 11.04], [10.87, 8.72, 11.81], [13.29, 8.72, 11.81], [9.66, 6.54, 12.61], [12.06, 7.92, 14.0], [12.06, 5.16, 13.97], [9.64, 6.56, 15.44], [8.42, 0.02, 16.17], [6.04, 0.01, 16.22], [12.05, 6.47, 17.0], [9.71, 7.95, 18.38], [9.74, 5.08, 18.32], [13.53, 7.46, 33.45], [5.96, 7.03, 32.14], [4.6, 5.36, 30.85], [13.64, 7.4, 28.15], [6.06, 6.97, 26.85], [4.7, 5.29, 25.54], [13.59, 7.4, 23.08], [6.15, 6.93, 21.91], [4.85, 5.2, 20.64], [3.18, 3.72, 33.45], [5.27, 3.3, 32.14], [3.91, 1.62, 30.85], [3.28, 3.66, 28.15], [5.37, 3.23, 26.85], [4.01, 1.55, 25.54], [3.36, 3.51, 23.14], [5.43, 3.13, 21.92], [4.31, 1.58, 19.66], [10.08, 6.22, 33.45], [12.17, 5.79, 32.14], [10.81, 4.11, 30.85], [10.18, 6.15, 28.15], [12.27, 5.72, 26.85], [10.91, 4.05, 25.54], [10.12, 6.3, 22.65], [12.35, 5.71, 21.81], [11.13, 4.0, 20.46], [9.39, 2.48, 33.45], [1.82, 2.05, 32.14], [0.46, 0.37, 30.85], [9.49, 2.41, 28.15], [1.92, 1.98, 26.85], [0.56, 0.31, 25.54], [9.52, 2.42, 23.22], [1.94, 1.95, 21.9], [0.68, 0.19, 20.48], [6.63, 4.97, 33.45], [8.72, 4.54, 32.14], [7.36, 2.86, 30.85], [6.73, 4.9, 28.15], [8.82, 4.48, 26.85], [7.46, 2.8, 25.54], [6.97, 4.92, 23.07], [8.91, 4.39, 21.64], [7.45, 2.68, 20.51], [5.94, 1.23, 33.45], [8.03, 0.8, 32.14], [11.5, 7.85, 30.85], [6.04, 1.17, 28.15], [8.13, 0.74, 26.85], [11.6, 7.78, 25.54], [5.98, 0.9, 22.82], [8.2, 0.69, 21.81], [12.01, 7.33, 19.55], [2.49, -0.01, 33.45], [9.41, 8.28, 32.14], [8.05, 6.6, 30.85], [7.42, 8.64, 28.15], [9.51, 8.21, 26.85], [8.15, 6.54, 25.54], [7.52, 8.63, 23.05], [9.41, 8.26, 21.3], [8.03, 6.52, 19.77]], "largest_force_eV_per_A": 0.04}, "run_times": ["structure search with the learned potential PET-MAD and D3 (135 atoms): 248 s on 16 vCPUs (AMD EPYC).", "r²SCAN+rVV10 relaxation of a slab in our DFT code, 7 runs (63 to 135 atoms): 32 to 1,087 s each on 16 vCPUs (AMD EPYC, Intel Xeon).", "r²SCAN+rVV10 single point of a slab in our DFT code, 7 runs (63 to 135 atoms): 108 to 415 s each on 16 vCPUs (AMD EPYC, Intel Xeon)."]}